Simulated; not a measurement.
{"step": "SiHI* → SiH* + I*", "face": "tetragonal WSi₂(112)", "about": "Part of a network of reactions for the thermal atomic layer deposition of WSi2 on itself. The slab was cut from the crystal at rev-vdW-DF2's lattice (a = 3.226, c = 7.858 Å), and is 8.4 Å thick, with its lowest 57% of atoms held and Si outermost. In rev-vdW-DF2 it had the lowest surface energy of 19 endings of 9 low-index faces that aren't polar, each in its smallest cell, at chemical potentials midway between those of the film's equilibria with its two neighbouring solids. In rev-vdW-DF2's tests of this slab with Cl, CO and an adatom, a finer k-mesh than the energies' moved an energy of adsorption by up to 0.005 eV (0.3%), a wider cell (where the site was the same) by 0.04 eV (2.4%), and more held layers by 0.09 eV (5.5%), where the percentages are of those energies' mean size. Its outer atoms shift off their symmetric places, in patterns that lie within 0.02 eV a cell of one another. The film is taken to be this form of the crystal, though it may grow in another, or be amorphous.", "method": "Plane-wave PAW DFT in our DFT code. rev-vdW-DF2 made the structures and vibrations, from starts that learned potentials proposed, and r²SCAN+rVV10, optB88-vdW and RPBE are single points on those structures. optB88-vdW is close kin to rev-vdW-DF2, so their agreement shows little, and RPBE has no dispersion, so it binds large fragments too weakly. A star marks what is adsorbed. Each fragment is alone in its cell on a clean face, where a film that grows is crowded and rough. Energies are electronic, with no zero-point energy unless they say so. The slab is W24Si60, with its lowest 48 atoms held, in a cell of 1.24 nm² by 25 Å, with a dipole correction. Its k-mesh is 2×2 shifted for structures and 3×3 for energies, which are extrapolated from a Gaussian smearing of 0.2 eV. Each energy had a search for lower electronic states. rev-vdW-DF2's also tested for a magnet, and the other methods have spin only where it found one. Wavenumbers are with the slab held still, so by the reduced mass the stretch of a bond to one of its atoms is too low, by up to about half where that atom is much the lighter. Reactants and products are each at their lowest found, and apart, from runs that aren't among those timed here. Atoms count as bonded within 1.22 times the sum of their covalent radii plus 0.1 Å, and hollows of different stacking aren't told apart.", "search": "The learned potential PET-MAD began 18 scans and 40 guesses with the bonds half made, and refined the lowest, which it also tried at 24 other places. Another learned potential climbed from 32 copies of the lowest tops. DFT tried 2 of the lowest paths, and a lower one may exist. Moves between sites and conformers are taken to be faster than the step. One calculator jumped between all these structures, which is the likely cause of any warning on its trajectory's energy.", "known_errors": ["Against 15 barriers of small molecules on Ru, Rh, Ir and NiAl, derived from measurements (three are those of functionals that match molecular beams, one of them RPBE), the mean absolute error was 0.41 eV (46% of the mean size) in rev-vdW-DF2, 0.50 (55%) in r²SCAN+rVV10, 0.35 (39%) in optB88-vdW and 0.16 (18%) in RPBE. On average rev-vdW-DF2 put the 7 from the gas 0.56 eV (77%) too low, the 5 splittings on the surface 0.29 eV (31%) too low and the 3 recombinations 0.28 eV (22%) too high. In rev-vdW-DF2, 29 differences between them of over 0.2 eV (0.87 on average) were 58% off, and 86% had the right sign. So rev-vdW-DF2 missed our pass mark (0.2 eV and 25%, with differences under 50% off and 85% right in sign). RPBE met it. Trends between faces are barely tested. No measured case had a halogen, a precursor or a large ligand, or was on Mo or a silicide.", "A random 162 steps were searched again on PET-MAD alone, about three times as hard and from another seed. In rev-vdW-DF2 its top was over 0.1 eV lower (about 14% of a typical barrier) in 24, and that much higher in 11. Only 10 of the lower ones were converged saddles that lead to the products, and those were at most 0.5 eV lower.", "As a test of the program alone, VASP made r²SCAN+rVV10 single points on the same structures for 1099 steps of smaller fragments without spin. Its barriers differed from our DFT code's by a mean 0.004 eV (0.6% of their mean size), and by at most 0.03."], "outcome": "In DFT a rough band between a minimum of the reactants and one of the products showed no saddle above both, so the top is the highest minimum on it.", "top_above_the_reactants_eV": {"rev-vdW-DF2": 0.09, "r²SCAN+rVV10": 0.17, "optB88-vdW": 0.11, "RPBE": 0.1, "range": "0.08 eV, 68% of their mean size (0.08 eV without RPBE)"}, "reaction_energy_eV": {"rev-vdW-DF2": -0.31, "r²SCAN+rVV10": -0.36, "optB88-vdW": -0.3, "RPBE": -0.34, "range": "0.06 eV, 18% of their mean size (0.06 eV without RPBE)", "signs": "agree"}, "rates": {"about": "By transition-state theory, at kT/h over the highest in free energy of the top and the two sides, with no tunnelling, diffusion or count of equivalent paths. Where two fragments meet, a constant is per site, and is to be multiplied by both coverages. The adsorbate's atoms vibrate harmonically on a rigid slab, with imaginary modes and those under 50 cm⁻¹ raised to that, which understates the entropy of what is loosely bound.", "°C": [200, 300, 400], "forward": {"rev-vdW-DF2_zero_point_change_to_the_top_eV": -0.01, "rev-vdW-DF2_prefactor_over_the_top_at_300_°C_per_s": "1.4e+13", "log10_rate_constant_per_s": {"rev-vdW-DF2": [12.1, 12.4, 12.6], "r²SCAN+rVV10": [11.3, 11.7, 12.0], "optB88-vdW": [11.9, 12.2, 12.4], "RPBE": [12.0, 12.3, 12.5], "range": [0.8, 0.7, 0.6], "range_without_RPBE": [0.8, 0.7, 0.6]}}, "backward": {"rev-vdW-DF2_zero_point_change_to_the_top_eV": 0.01, "rev-vdW-DF2_prefactor_over_the_top_at_300_°C_per_s": "1.7e+13", "log10_rate_constant_per_s": {"rev-vdW-DF2": [8.8, 9.6, 10.2], "r²SCAN+rVV10": [7.4, 8.5, 9.2], "optB88-vdW": [8.7, 9.5, 10.1], "RPBE": [8.4, 9.3, 10.0], "range": [1.4, 1.1, 1.0], "range_without_RPBE": [1.4, 1.1, 1.0]}}}, "in_rev-vdW-DF2": {"apart": {"SiHI*": "Si to 1 Si and 1 W", "I*": "I to 1 Si", "SiH*": "Si to 2 Si and 1 W"}, "along_the_path": {"before": {"eV_against_the_top_on_the_structures_mesh": 0.0, "parting_Si1–I3_Å": 2.54, "bonded": "Si to 2 Si and 1 W"}, "top": {"eV_against_the_top_on_the_structures_mesh": 0.0, "parting_Si1–I3_Å": 2.54, "bonded": "Si to 2 Si and 1 W"}, "after": {"eV_against_the_top_on_the_structures_mesh": -0.51, "parting_Si1–I3_Å": 3.85, "bonded": "Si to 2 Si and 1 W; I to 1 Si"}}, "at_the_top": {"bonds_to_the_slab_Å": {"Si1–Si(s)": [2.33, 2.88], "Si1–W(s)": [2.56]}, "own_bonds_Å": {"Si1–H2": 1.5, "Si1–I3": 2.54}, "bader_charge_e": -0.12, "bader_charges_e": {"Si1": 0.99, "H2": -0.62, "I3": -0.48}, "work_function_eV": {"clean": 4.63, "with_it": 4.85}, "d_band_centre_of_the_bonded_atoms_when_clean_eV": -0.31, "largest_move_of_a_slab_atom_Å": 0.33, "wavenumbers_cm-1": "21 33 72 221 254 345 512 682 2090", "structure_Å": "Si1 0.00 0.00 1.34; H2 -0.94 0.77 2.22; I3 0.72 -1.95 2.80; W(s) -0.28 -0.48 -1.16; Si(s) -1.11 1.90 -0.52; Si(s) 1.78 0.97 0.20"}}, "notes": ["Another path has a saddle in rev-vdW-DF2, at +0.21 eV from this top."], "run_times": ["a search for a fragment's poses with the learned potential PET-MAD (87 atoms): 123 s on 16 vCPUs (AMD EPYC).", "a search for a step's saddles with the learned potential PET-MAD (87 atoms): 501 s on 16 vCPUs (AMD EPYC).", "rev-vdW-DF2 search for a saddle and its ends in our DFT code, with the learned potential PET-MAD choosing the steps (87 atoms): 1,043 s on 16 vCPUs (AMD EPYC).", "rev-vdW-DF2 relaxation of a slab in our DFT code (84 atoms): 26 s on 16 vCPUs (AMD EPYC).", "rev-vdW-DF2 single point on a slab in our DFT code, with a search for lower electronic states, 3 runs (84 to 87 atoms): 16 to 269 s each on 16 vCPUs (AMD EPYC).", "r²SCAN+rVV10 single point on a slab in our DFT code, with a search for lower electronic states, 2 runs (84 to 87 atoms): 82 to 112 s each on 16 vCPUs (AMD EPYC).", "optB88-vdW single point on a slab in our DFT code, with a search for lower electronic states, 2 runs (84 to 87 atoms): 29 to 48 s each on 16 vCPUs (AMD EPYC).", "RPBE single point on a slab in our DFT code, with a search for lower electronic states, 2 runs (84 to 87 atoms): 19 to 38 s each on 16 vCPUs (AMD EPYC).", "searches for saddles and their ends with a learned potential, and not DFT (87 atoms): 15 s on one shared H100.", "rev-vdW-DF2 force constants of an adsorbate by finite differences in our DFT code (87 atoms): 294 s on 16 vCPUs (Intel Xeon)."]}